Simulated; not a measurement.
{"formula": "MnFeGa", "space_group": "Pnma", "property": "orbital make-up of the electronic states", "method": {"name": "r²SCAN, with Löwdin's projections of the states", "program": "our DFT code", "known_error": "In our tests on 61 crystals, our DFT code and VASP agreed within 0.05 eV on a centre and 1 point on a share nine times in ten, but another choice of orbitals often changes a share by 10 to 60% of itself, and typically moves a centre by 0.1 eV, or by 0.3 for an early metal's d and 0.7 for a metal's p."}, "notes": ["Our DFT code projects the states on free atoms' orbitals, made orthogonal by Löwdin's method, and our own script averages over energy, so counts and shares are approximate.", "A shell's centre is the mean energy of the middle 80% of its filled states, over all its element's atoms, and its marks are the means around their 10% and 90% points. Its count includes its share of the bonds, so a formally empty shell has one too.", "Energies are from the Fermi level, and states are counted down to −12 eV, or −17 for Ga 4s and Ga 4p. A shell may have gaps between its marks, so its centre is a mean and needn't be a level. Weight in a distant band can pull a mark far out, and the centre too.", "Densities of states are of both spins, and are converged to about 5%, except beside narrow peaks and in dips. Those at the Fermi level are averaged over about 0.1 eV, so beside a steep edge they take in its tail.", "The rest of the states lies in shells that aren't named, such as most elements' outer s, or in no orbital, as between the atoms. Most metals' empty p shells aren't projected on, so their neighbours' counts and shares take in part of that weight.", "The remaining notes are on the crystal's structure and ground state.", "r²SCAN puts the magnetic metals Cr, Fe and Co too low in energy beside many of their compounds, so one that has been made can seem unstable, most of all where that element is among its competing phases.", "r²SCAN can give a metal moments that are too large, or that the real one lacks, and can choose the wrong order.", "r²SCAN's large moments on Mn made several metals' volumes over 5% too large in our tests."], "structure": {"cell": {"a": 4.999, "b": 4.115, "c": 7.698}, "sites": [["Mn", "4c", 0.1133, 0.25, 0.1782], ["Fe", "4c", 0.1366, 0.25, 0.52], ["Ga", "4c", 0.1817, 0.25, 0.8499]], "relaxed_in": "r²SCAN", "starting_structure": "a calculated one from the Open Quantum Materials Database"}, "values": {"filled_shells": {"Mn 3d": {"electrons_per_atom": 5.7, "centre_eV": -2.51, "lower_mark_eV": -4.3, "upper_mark_eV": -1.0}, "Fe 3d": {"electrons_per_atom": 6.8, "centre_eV": -2.41, "lower_mark_eV": -4.3, "upper_mark_eV": -0.8}, "Ga 4s": {"electrons_per_atom": 1.3, "centre_eV": -7.29, "lower_mark_eV": -9.6, "upper_mark_eV": -2.8}, "Ga 4p": {"electrons_per_atom": 2.7, "centre_eV": -3.61, "lower_mark_eV": -7.2, "upper_mark_eV": -1.0}}, "states_at_the_fermi_level_per_eV_per_atom": 0.4, "mean_states_per_eV_per_atom_in_ranges_from_the_fermi_level": {"−1.5 to 0 eV": 0.86, "−0.3 to 0 eV": 0.37, "0 to 0.3 eV": 0.4, "0 to 1.5 eV": 0.54}, "shares_at_the_fermi_level_percent": {"Fe 3d": 38, "Mn 3d": 34, "Ga 4p": 17, "Ga 4s": 2, "the rest": 9}, "states_at_the_fermi_level_per_eV_per_atom_of_its_element": {"Mn 3d": 0.42, "Fe 3d": 0.46, "Ga 4s": 0.025, "Ga 4p": 0.21}}, "ground_state": {"method": "r²SCAN", "program": "our DFT code", "energy_above_hull_meV_per_atom": 13, "magnetic_order": "ferromagnetic"}, "notes_on_the_results": {"notes": ["Within 1.5 eV of the Fermi level the density of states, per eV and atom and averaged over about 0.1 eV, is highest (1.31) at −0.95 eV. Within 1.5 eV of the Fermi level it is lowest (0.35) at +0.30 eV."]}, "run_times": {"this_property": ["Our DFT code, r²SCAN single point with density of states (12 atoms, 315 k-points, 1,872-point k-mesh for the density of states, spin-polarised): 63 s on 16 vCPUs (AMD EPYC)."]}}